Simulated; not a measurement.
{"subject": "Diffusion of one Co adatom on Cu(100) with Mo in a quarter of its top layer", "series": ["Adatoms on Cu(100) with Mo in a quarter of its top layer, in which the adatom changes", "Co adatoms on Cu(100), with a solute in a quarter of its top layer, in which the solute changes"], "substrate": "The cell has Cu₇₆Mo₄ and one adatom, in 10.08 × 10.08 Å at 90°, and is 22.6 Å high. It was cut from the fcc crystal (a = 3.564 Å in PBEsol), with close-packed rows along x, and its lowest 32 atoms are held. The added element's arrangement is a chosen model, p(2×2), and wasn't compared with others, such as mixed, clustered or misfitted ones. In PBEsol the slab's moments of over 0.3 μB are of both signs. The clean slab was relaxed in each semilocal method, also from one random shake, which found nothing lower by over 0.02 eV. The lowest site's slab was also relaxed without its adatom. It ended under that clean slab, by 0.16 eV in PBEsol (with atoms moved by up to 1.3 Å), 0.03 eV in r²SCAN+rVV10 (with atoms moved by up to 1.3 Å) and 0.12 eV in RPBE (with atoms moved by up to 1.4 Å). So there adsorption energies count from that reconstructed layer, which this cell's size may select, and whose arrangement the site may or may not share. The clean surface's other values, the changes from it and the names of places are of the first structure. No other reconstruction was tried, whatever the real face does.", "method": {"PBEsol": "Plane-wave PAW in the DFT code, with a cutoff of 420 eV (the middle of a smooth one), 3 × 3 k-points centred on Γ, Gaussian smearing of 0.15 eV extrapolated to zero, and a dipole correction. Spin is collinear, with a free moment. Each site and saddle is converged to 0.03 eV/Å on DFT's own forces, and each saddle's DFT curvature along its path is negative or nearly zero, unless a doubt says otherwise. Forces had an SCF tolerance of 1e-6 eV an atom, which is looser than the default. Each energy had the default, and the program's search for lower electronic states. In a magnetic slab that search keeps the order of the slab's moments.", "r²SCAN+rVV10": "Converged in the same way at its own lattice constant (-0.1%), with a cutoff of 510 eV. PBEsol's points didn't give its barriers, so it had a search of its own, from those paths.", "RPBE": "Converged in the same way at its own lattice constant (+3.1%), with a cutoff of 420 eV. Its points began at PBEsol's, and it had no search of its own for other sites or paths.", "search": "The learned potential PET-OMat-S v1.0.0, corrected to this case's 102 PBEsol points, proposed the structures. From 15 unlike places it found 10 sites and traced 87 paths between sites, and 31 exchanges with one surface atom, of which DFT followed the lowest if it came within about 0.6 eV of the hops. Every energy here is DFT's, but which sites a saddle joins, and the stability of each point in other directions, rest on that corrected potential.", "left_out": "The energies have no zero-point or thermal part, and no spin–orbit coupling. The cell is neutral, and the surface has no defects but those named."}, "known_errors": ["No measurement on a strained, capped, alloyed or partly covered metal was compared. Against 87 measured barriers on flat faces, mostly of metals, r²SCAN+rVV10's median error is 26% (0.08 eV), more often too high than too low, which misses our mark of 20%. Between cases that share an adatom or a substrate and differ by over 0.1 eV, it has the right order in 169 of 186 pairs, with a mean error of 47% of the mean difference. The measurements have errors too, and those of different laboratories sometimes differ severalfold. On the 67 that all three have, the median errors are 25% in r²SCAN+rVV10, 26% in PBEsol and 19% in RPBE.", "Against 26 measured adsorption energies of metal atoms, nearly all on metals, r²SCAN+rVV10's median error is 26% (0.53 eV; always guessing the measured median gives 15%), and it binds too strongly in 21. That misses our mark of 10%.", "A harder search from other starts, begun on another potential, was made for 24 random cases of this sort. It changed none of 31 barriers by over 0.03 eV, and 2 more had a value in only one of the searches. Rearranged structures are only met by chance, and it met one over 0.1 eV below the usual search's lowest in 1 of those cases. In one its lowest site was 1.6 eV (20%) higher.", "In 15 random cases on flat metals, two more layers with a finer k-mesh and more vacuum changed barriers by a mean of 0.01 eV (2% of their mean size) and at most 0.03 eV, and adsorption energies by a mean of 0.04 eV (1% or less of their mean size) and at most 0.14 eV. In 1 case the larger cell gave no barrier. In one more the two cells' lowest sites were unlike structures, 2.8 eV apart.", "In 11 random cases on flat metals, a wider cell changed barriers by a mean of 0.01 eV (3% of their mean size) and at most 0.07 eV, and adsorption energies by a mean of 0.04 eV (1% of their mean size) and at most 0.11 eV. In one more the two cells' lowest sites were unlike structures, 1.1 eV apart."], "meanings": "An adsorption energy is from the clean slab and the free atom, and is negative where the atom binds. A barrier for hopping is the highest saddle on the lowest route that was found from the adatom's lowest site to a copy of it, less that site's energy. A structure counts as rearranged, and not as a site, if an atom of the slab has left its place, or if the adatom lies over 2 Å below where it would touch the slab from above (by covalent radii). In an exchange the adatom takes a surface atom's place, and that atom becomes the adatom. Its barrier also counts from the lowest site.", "doubts": ["Some of these results are doubtful; see the notes after them."], "energies_eV": {"barrier for exchange with a surface atom": {"PBEsol": 0.371, "r²SCAN+rVV10": 0.371, "RPBE": 0.343}, "adsorption energy": {"PBEsol": -4.959, "r²SCAN+rVV10": -3.908, "RPBE": -3.569}, "adsorption energy in the rearranged structure": {"PBEsol": -5.396}}, "not_found": ["The barrier for hopping in the easiest direction isn't given in PBEsol, r²SCAN+rVV10 and RPBE, as a structure that it uses has a whole endless row of the surface slid along, which only so small a cell allows.", "The energy after an exchange from the adatom's lowest site isn't given in PBEsol, as a structure that it uses has a whole endless row of the surface slid along, which only so small a cell allows."], "agreement_between_methods": ["The adsorption energy spans 1.390 eV among these 3 methods, or 34% of their mean size.", "They agree on the sign of each energy that more than one of them gives."], "rates_per_second": {"about": "At 25, 100, 250 and 400 °C, for crossing one copy of that saddle from the site that its barrier counts from, by transition-state theory with no tunnelling or recrossing. The prefactors haven't been checked against measurements, and an error of 0.1 eV in a barrier changes a rate 49-fold at 25 °C and 5.6-fold at 400 °C.", "exchange with a surface atom": {"prefactor": "6.2e12, 7.8e12, 1.1e13, 1.4e13 (assumed to be kT/h, so these rates may be tenfold off or more)", "PBEsol": "3.3e6, 7.6e7, 2.9e9, 2.3e10", "r²SCAN+rVV10": "3.3e6, 7.6e7, 2.9e9, 2.3e10", "RPBE": "9.9e6, 1.8e8, 5.4e9, 3.8e10", "fastest_over_slowest": "3, 2.4, 1.9, 1.6"}}, "routes_in_PBEsol": {"barrier for exchange with a surface atom": "On the corrected potential the Cu atom that is pushed out ends 3.3 Å from where the adatom was."}, "sites_and_saddles_in_PBEsol": {"lowest site": {"nearest_neighbours_A": "1 Mo at 2.14, 2 Cu at 2.36", "height_over_the_clean_slab's_outermost_atom_A": 1.17, "most_displaced_atom_of_the_slab": "Cu, by 1.33 Å, with its neighbours 1 Cu at 2.49, 1 Cu at 2.51, 2 Cu at 2.52, 1 Cu at 2.63, 1 Cu at 2.67, 2 Mo at 2.67 Å", "adatom's_Bader_charge_e": -0.08, "adatom's_Hirshfeld_moment_muB_along_the_top_layer's": -1.21, "atoms_around_the_adatom_A": "Co 0.00 0.00 0.00; Mo 1.22 1.30 -1.19; Cu 1.25 -1.50 -1.32; Cu -1.36 1.40 -1.33; Cu -1.32 -1.58 -1.29; Cu -0.05 -0.14 -3.02; Cu -0.02 3.64 -1.03; Cu 2.48 -0.13 -3.05; Cu -0.04 2.38 -3.19; Cu -2.54 -0.14 -3.06; Cu -0.04 -2.72 -3.09; Cu 3.74 1.30 -1.37"}, "saddle of the hop, whose barrier isn't given": {"energy_over_the_lowest_site_eV": 0.665, "nearest_neighbours_A": "1 Mo at 2.07, 1 Cu at 2.28", "height_over_the_clean_slab's_outermost_atom_A": 1.49, "most_displaced_atom_of_the_slab": "Cu, by 1.32 Å, with its neighbours 1 Cu at 2.49, 1 Cu at 2.51, 2 Cu at 2.52, 1 Cu at 2.63, 1 Mo at 2.65, 1 Cu at 2.66, 1 Mo at 2.67 Å", "adatom's_Bader_charge_e": -0.06, "adatom's_Hirshfeld_moment_muB_along_the_top_layer's": 0.99, "adatom's_rough_share_of_the_motion_along_the_path": 0.95, "atoms_around_the_adatom_A": "Co 0.00 0.00 0.00; Mo 0.00 1.35 -1.57; Cu 0.00 -1.49 -1.73; Cu -2.49 -1.34 -1.59; Cu 2.49 -1.34 -1.59; Cu 2.51 1.35 -1.64; Cu -2.51 1.35 -1.64; Cu 1.27 -0.08 -3.40; Cu -1.27 -0.09 -3.40; Cu 1.26 3.68 -1.35; Cu -1.26 3.68 -1.35"}, "saddle of the exchange": {"energy_over_the_lowest_site_eV": 0.371, "nearest_neighbours_A": "1 Mo at 2.23, 1 Cu at 2.24, 1 Cu at 2.28, 1 Cu at 2.41, 1 Cu at 2.46", "height_over_the_clean_slab's_outermost_atom_A": 0.4, "most_displaced_atom_of_the_slab": "Cu, by 1.63 Å, with its neighbours 1 Cu at 2.33, 1 Cu at 2.34, 1 Cu at 2.37, 1 Cu at 2.46, 1 Cu at 2.50, 1 Mo at 2.58, 1 Mo at 2.63 Å", "adatom's_Bader_charge_e": -0.08, "adatom's_Hirshfeld_moment_muB_along_the_top_layer's": 1.04, "adatom's_rough_share_of_the_motion_along_the_path": 0.5, "atoms_around_the_adatom_A": "Co 0.00 0.00 0.00; Mo 1.32 1.74 -0.42; Cu 2.05 -0.77 -0.46; Cu -2.18 -0.60 -0.27; Cu -1.34 1.92 -0.54; Cu -0.03 0.68 -2.36; Cu 0.06 -1.75 -2.18; Cu -1.22 -2.99 -0.57; Mo 1.41 -3.19 -0.40; Cu 2.51 0.60 -2.43; Cu -2.57 0.65 -2.35; Cu 3.78 0.82 -0.29; Cu 0.00 3.18 -2.27; Cu -2.54 -1.86 -2.34; Cu 2.56 -1.96 -2.45"}, "end of the exchange": {"energy_over_the_lowest_site_eV": -0.25, "place": "in the place of the atom that it pushed out", "nearest_neighbours_A": "1 Mo at 2.23, 1 Cu at 2.37, 1 Cu at 2.42, 1 Mo at 2.43", "height_over_the_clean_slab's_outermost_atom_A": -0.32, "most_displaced_atom_of_the_slab": "Cu, by 2.35 Å, with its neighbours 1 Cu at 2.36, 1 Co at 2.37, 1 Cu at 2.47, 1 Mo at 2.48 Å", "adatom's_Bader_charge_e": -0.22, "adatom's_Hirshfeld_moment_muB_along_the_top_layer's": 0.06, "atoms_around_the_adatom_A": "Co 0.00 0.00 0.00; Mo -0.04 2.20 0.36; Cu 1.28 -0.96 1.76; Cu 1.23 -1.24 -1.67; Mo -0.12 -2.41 0.31; Cu 1.24 1.29 -1.69; Cu -1.31 -1.24 -1.68; Cu -1.30 1.27 -1.68; Cu -2.48 0.04 0.17; Cu 2.58 0.16 0.13; Cu -0.04 0.02 -3.45; Cu 2.44 -2.43 0.15; Cu -2.60 -2.48 0.08; Cu 2.46 2.63 0.09; Cu -2.56 2.57 0.09"}, "other site 1": {"energy_over_the_lowest_site_eV": 0.0, "nearest_neighbours_A": "1 Mo at 2.14, 2 Cu at 2.36", "height_over_the_clean_slab's_outermost_atom_A": 1.17, "most_displaced_atom_of_the_slab": "Cu, by 1.33 Å, with its neighbours 1 Cu at 2.49, 1 Cu at 2.51, 2 Cu at 2.52, 1 Cu at 2.63, 1 Cu at 2.67, 2 Mo at 2.67 Å", "adatom's_Bader_charge_e": -0.08, "adatom's_Hirshfeld_moment_muB_along_the_top_layer's": -1.21, "atoms_around_the_adatom_A": "Co 0.00 0.00 0.00; Mo -1.30 1.22 -1.19; Cu 1.51 1.25 -1.32; Cu -1.40 -1.36 -1.33; Cu 1.57 -1.33 -1.29; Cu 0.15 -0.05 -3.02; Cu -3.64 -0.03 -1.04; Cu 0.13 2.48 -3.05; Cu -2.38 -0.04 -3.19; Cu 0.14 -2.54 -3.06; Cu 2.72 -0.04 -3.09; Cu -1.30 3.74 -1.37"}, "other site 2": {"energy_over_the_lowest_site_eV": 0.0, "nearest_neighbours_A": "1 Mo at 2.14, 2 Cu at 2.36", "height_over_the_clean_slab's_outermost_atom_A": 1.17, "most_displaced_atom_of_the_slab": "Cu, by 1.32 Å, with its neighbours 2 Cu at 2.48, 1 Cu at 2.50, 1 Cu at 2.51, 1 Cu at 2.64, 1 Cu at 2.67, 1 Mo at 2.70, 1 Mo at 2.72 Å", "adatom's_Bader_charge_e": -0.08, "adatom's_Hirshfeld_moment_muB_along_the_top_layer's": -1.21, "atoms_around_the_adatom_A": "Co 0.00 0.00 0.00; Mo -1.22 1.30 -1.19; Cu -1.25 -1.50 -1.32; Cu 1.36 1.40 -1.33; Cu 1.32 -1.58 -1.29; Cu 0.05 -0.14 -3.02; Cu 0.02 3.64 -1.03; Cu -2.48 -0.13 -3.05; Cu 0.04 2.38 -3.19; Cu 2.54 -0.14 -3.06; Cu 0.04 -2.72 -3.09; Cu -3.74 1.30 -1.37"}, "other site 3": {"energy_over_the_lowest_site_eV": 0.0, "nearest_neighbours_A": "1 Mo at 2.14, 2 Cu at 2.36", "height_over_the_clean_slab's_outermost_atom_A": 1.17, "most_displaced_atom_of_the_slab": "Cu, by 1.32 Å, with its neighbours 2 Cu at 2.48, 1 Cu at 2.50, 1 Cu at 2.51, 1 Cu at 2.64, 1 Cu at 2.67, 1 Mo at 2.70, 1 Mo at 2.72 Å", "adatom's_Bader_charge_e": -0.08, "adatom's_Hirshfeld_moment_muB_along_the_top_layer's": -1.21, "atoms_around_the_adatom_A": "Co 0.00 0.00 0.00; Mo -1.30 -1.22 -1.19; Cu 1.50 -1.25 -1.32; Cu -1.40 1.36 -1.33; Cu 1.57 1.33 -1.29; Cu 0.14 0.05 -3.02; Cu -3.64 0.03 -1.04; Cu 0.13 -2.48 -3.05; Cu -2.38 0.04 -3.19; Cu 0.14 2.54 -3.06; Cu 2.72 0.04 -3.09; Cu -1.30 -3.74 -1.37"}, "rearranged structure": {"energy_over_the_lowest_site_eV": -0.437, "place": "beneath the surface", "nearest_neighbours_A": "1 Cu at 2.25, 2 Mo at 2.32, 2 Cu at 2.41, 2 Cu at 2.42, 1 Cu at 2.53", "height_over_the_clean_slab's_outermost_atom_A": -0.42, "most_displaced_atom_of_the_slab": "Cu, by 2.12 Å, with its neighbours 1 Co at 2.25, 1 Cu at 2.42, 1 Cu at 2.43, 1 Mo at 2.90, 1 Mo at 2.93 Å", "adatom's_Bader_charge_e": -0.2, "adatom's_Hirshfeld_moment_muB_along_the_top_layer's": -0.03, "atoms_around_the_adatom_A": "Co 0.00 0.00 0.00; Cu 1.06 0.02 1.99; Mo 0.13 -2.27 0.42; Mo 0.13 2.28 0.42; Cu -1.31 -1.27 -1.57; Cu -1.31 1.28 -1.56; Cu 1.27 -1.27 -1.62; Cu 1.27 1.27 -1.62; Cu -2.52 0.00 0.26; Cu 2.57 -1.25 0.58; Cu 2.58 1.27 0.58; Cu -0.05 0.00 -3.34; Cu -2.54 -2.52 0.22; Cu -2.54 2.52 0.22; Cu -0.06 -2.54 -3.33; Cu -0.06 2.54 -3.33; Cu 2.50 0.00 -3.37"}}, "in_the_other_searches": {"r²SCAN+rVV10": {"lowest site": {"nearest_neighbours_A": "1 Mo at 2.34, 1 Cu at 2.38, 2 Cu at 2.41", "size_of_the_adatom's_moment_muB": 2.02}, "saddle of the easiest hop": {"nearest_neighbours_A": "1 Mo at 2.21, 1 Cu at 2.33", "size_of_the_adatom's_moment_muB": 2.15}}}, "clean_surface": {"work_function_eV": {"PBEsol": 4.53, "r²SCAN+rVV10": 4.48, "RPBE": 4.25}, "top_layer's_d_band_centre_from_the_Fermi_level_eV": {"PBEsol": {"Cu": -2.55, "Mo": -0.34}}, "largest_Hirshfeld_moment_of_an_atom_muB": {"PBEsol": 1.53, "r²SCAN+rVV10": 2.57, "RPBE": 2.37}}, "free_atom": {"moment_muB": {"PBEsol": 3.0, "r²SCAN+rVV10": 3.0, "RPBE": 3.0}}, "notes_on_the_results": {"doubts": ["r²SCAN+rVV10 converged on a lower minimum than the one given, which the search's last paths don't include, so it may have missed a lower site.", "The search met a structure in which the atom has gone beneath the surface, or displaced or reacted with its atoms, and which is 0.44 eV lower in PBEsol and 0.12 eV lower in r²SCAN+rVV10. So any barriers are those of a metastable adatom, and the barrier to that structure, which wasn't calculated, may be lower."]}, "run_times": ["r²SCAN+rVV10 relaxation of a bulk metal in the DFT code (1 atoms): 8 s on 8 vCPUs (AMD EPYC).", "r²SCAN+rVV10 relaxation of a clean slab (80 atoms): 1,113 s on 16 vCPUs (AMD EPYC).", "PBEsol relaxation of a bulk metal in the DFT code (1 atoms): 7 s on 8 vCPUs (AMD EPYC).", "PBEsol relaxation of a clean slab, 2 runs (80 atoms): 47 to 479 s each on 16 vCPUs (AMD EPYC).", "search for sites and paths on the learned potential PET-OMat-S v1.0.0 (81 atoms): 363 s on 8 vCPUs (AMD EPYC).", "PBEsol single points that steer the search in the DFT code, 33 runs (81 atoms): 16 to 70 s each on one H100.", "search for sites and paths on the learned potential PET-OMat-S v1.0.0, corrected to the DFT points so far (81 atoms): 3,560 s on 8 vCPUs (AMD EPYC).", "search for sites and paths on the learned potential PET-OMat-S v1.0.0, corrected to the DFT points so far, 19 runs (81 atoms): 395 to 2,715 s each on 16 vCPUs (AMD EPYC, Intel Xeon).", "PBEsol points that settle a minimum, and its search for lower states, in the DFT code, 8 runs (81 atoms): 58 to 113 s each on one H100.", "PBEsol points that settle a saddle, and its search for lower states, in the DFT code, 7 runs (81 atoms): 63 to 156 s each on one H100.", "PBEsol single point of a clean slab, with the search for lower states, in the DFT code (80 atoms): 799 s on 16 vCPUs (Intel Xeon).", "PBEsol states of a free atom in the DFT code (1 atoms): 26 s on 8 vCPUs (AMD EPYC).", "PBEsol single points for the adatom's vibrations in the DFT code, 3 runs (81 atoms): 35 to 37 s each on one H100.", "r²SCAN+rVV10 single point of a clean slab, with the search for lower states, in the DFT code, 2 runs (80 atoms): 62 to 67 s each on one H100.", "r²SCAN+rVV10 states of a free atom in the DFT code (1 atoms): 152 s on 8 vCPUs (AMD EPYC).", "r²SCAN+rVV10 points that settle a minimum, and its search for lower states, in the DFT code, 7 runs (81 atoms): 128 to 179 s each on one H100.", "r²SCAN+rVV10 points that settle a saddle, and its search for lower states, in the DFT code, 19 runs (81 atoms): 93 to 331 s each on one H100.", "r²SCAN+rVV10 single points that steer the search in the DFT code, 30 runs (81 atoms): 26 to 81 s each on one H100.", "RPBE relaxation of a bulk metal in the DFT code (1 atoms): 6 s on 8 vCPUs (AMD EPYC).", "RPBE relaxation of a clean slab, 2 runs (80 atoms): 101 to 709 s each on 16 vCPUs (AMD EPYC).", "RPBE single point of a clean slab, with the search for lower states, in the DFT code (80 atoms): 685 s on 16 vCPUs (AMD EPYC).", "RPBE states of a free atom in the DFT code (1 atoms): 30 s on 8 vCPUs (AMD EPYC).", "RPBE points that settle a minimum, and its search for lower states, in the DFT code, 3 runs (81 atoms): 136 to 169 s each on one H100.", "RPBE points that settle a saddle, and its search for lower states, in the DFT code, 4 runs (81 atoms): 140 to 171 s each on one H100.", "PBEsol relaxation of a clean slab (80 atoms): 16 s on one H100.", "PBEsol single point of a clean slab, with the search for lower states, in the DFT code (80 atoms): 51 s on one H100.", "r²SCAN+rVV10 relaxation of a clean slab (80 atoms): 16 s on one H100.", "RPBE relaxation of a clean slab (80 atoms): 15 s on one H100.", "RPBE single point of a clean slab, with the search for lower states, in the DFT code (80 atoms): 48 s on one H100."]}